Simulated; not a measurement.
{"formula": "Nb2Pd9Ga", "space_group": "P4/mmm", "property": "relaxed structure and formation energy", "method": {"name": "r²SCAN", "program": "dft", "known_error": "On alloys and other crystals with few anions or none in our tests, it missed measured formation enthalpies by 0.05 eV per atom and volumes by 1.5% on average. Its competing phases and elements may have used any of our builds. Put on one zero, their energies agreed within 0.13 meV per atom in nine of ten, but about one magnetic run in fifty ended in another state."}, "notes": ["A learned potential took the relaxation's first steps, and DFT finished it. No distortion of lower symmetry was looked for, except any that an order of spins or orbitals brings, so the crystal may be unstable against one.", "The hull is built from a list of measured and predicted phases of these elements, in the same method. Most of those were relaxed by a learned potential and then loosely by DFT, which in a few left the potential's cell as it was.", "In our tests the cohesive energies of 22 transition metals missed by 0.4 eV per atom on average, and a compound carries its elements' errors in proportion.", "The states at the Fermi level are averaged over about 0.1 eV.", "A label such as Pd1 counts that element's sites, in the structure's order.", "The formation energy is relative to bcc Nb, fcc Pd (ferromagnetic in r²SCAN, unlike the real metal; the moments lower that metal by about 10 meV per Pd atom) and α-Ga.", "Our list of phases has no other structure of this formula, so none was compared."], "caution": "Some of these results are doubtful; see the notes after them.", "values": {"formation_energy_eV_per_atom": -0.428, "energy_above_hull_meV_per_atom": 44, "cohesive_energy_eV_per_atom": 4.81, "band_gap_eV": 0.0, "states_at_fermi_level_per_eV_per_atom": 0.76, "unenhanced_sommerfeld_coefficient_mJ_per_K2_per_mol_of_atoms": 1.78, "density_g_per_cm3": 11.12, "volume_Å3_per_atom": 15.09, "magnetic_order": "none", "kind_of_order_is_decided_in_this_method": false, "dimensions_of_bonding": 3, "is_polar": false, "nearest_neighbours_Å": {"Nb–Pd": 2.72, "Pd–Ga": 2.77, "Pd–Pd": 2.77}, "neighbours": {"Nb": "12 Pd (4 at 2.72, 4 at 2.77 and 4 at 2.83 Å) [cuboctahedron]", "Pd1": "4 Ga at 2.77 Å and 8 Pd at 2.79 Å [cuboctahedron]", "Pd2": "8 Pd at 2.77 Å and 4 Nb at 2.83 Å [cuboctahedron]", "Pd3": "8 Pd (4 at 2.77 and 4 at 2.78 Å) and 4 Nb at 2.77 Å [cuboctahedron]", "Pd4": "2 Nb at 2.72 Å, 8 Pd (4 at 2.77, 2 at 2.78 and 2 at 2.79 Å) and 2 Ga at 2.79 Å [cuboctahedron]", "Ga": "12 Pd (4 at 2.77 and 8 at 2.79 Å) [cuboctahedron]"}, "shortest_distances_of_other_pairs_Å": {"Nb–Ga": 3.87, "Nb–Nb": 3.92, "Ga–Ga": 3.92}, "lowest_mixture_of_other_formulas": [{"formula": "NbPd6Ga", "space_group": "P4/mmm", "share_of_atoms": 0.667, "formation_energy_eV_per_atom": -0.487, "structure_is_from": "Alexandria"}, {"formula": "NbPd3", "space_group": "Pmmn", "share_of_atoms": 0.333, "formation_energy_eV_per_atom": -0.442, "structure_is_from": "the Materials Project"}], "energy_above_that_mixture_meV_per_atom": 44}, "structure": {"cell": {"a": 3.917, "c": 11.805}, "sites": [["Nb", "2g", 0, 0, 0.3275], ["Pd", "1c", 0.5, 0.5, 0], ["Pd", "2e", 0, 0.5, 0.5], ["Pd", "2h", 0.5, 0.5, 0.3346], ["Pd", "4i", 0, 0.5, 0.1679], ["Ga", "1a", 0, 0, 0]], "relaxed_in": "r²SCAN", "before_relaxation": {"source": "a calculated one from the Alexandria database", "space_group": "P4/mmm", "cell": {"a": 3.955, "c": 11.902}, "sites": [["Nb", "2g", 0, 0, 0.3279], ["Pd", "1c", 0.5, 0.5, 0], ["Pd", "2e", 0, 0.5, 0.5], ["Pd", "2h", 0.5, 0.5, 0.3344], ["Pd", "4i", 0, 0.5, 0.1681], ["Ga", "1a", 0, 0, 0]]}}, "notes_on_the_results": {"notes": ["The magnetic order is undecided, since the lowest states are too close to rank with confidence. One of them has a net moment of 0.4 μB per formula unit, and the values are for another.", "No state is clearly lower than this one, of those found from 11 collinear starts. With the full k-points, and relaxed only where that promised a gain, this state lies 0.5 meV per Nb above parallel spins. That is so slight that the simpler state is shown by convention."]}, "run_times": {"relaxation_and_ground_state": ["The learned potential PET-MAD, first guess at the structure, which DFT may not use (12 atoms): 12 s on 4 vCPUs (AMD EPYC).", "r²SCAN single point, 19 runs (12 atoms): from 13 s (243 k-points, light settings) to 53 s (648 k-points) on 4 vCPUs (Intel Xeon), summing to 10 min.", "r²SCAN single point, 16 runs (spin-polarised): from 9 s (24 atoms, 100 k-points, light settings) to 3.9 min (24 atoms, 324 k-points) on 16 vCPUs, summing to 15 min.", "r²SCAN relaxation, 2 runs: 11 s (12 atoms, 196 k-points, 5 steps) and 50 s (24 atoms, 324 k-points, spin-polarised, 4 steps) on 16 vCPUs.", "r²SCAN single point with band energies (12 atoms, 256 k-points, bands at 126 k-points): 23 s on 16 vCPUs (Intel Xeon).", "Together these used 5.0 vCPU-hours."]}}